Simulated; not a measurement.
{"formula": "C24H28Cl4N4O4Pt", "space_group": "P-1", "property": "orbital make-up of the electronic states", "method": {"name": "r²SCAN+rVV10, with Löwdin's projections of the states", "program": "our DFT code", "known_error": "In our tests on 61 crystals, our DFT code and VASP agreed within 0.05 eV on a centre and 1 point on a share nine times in ten, but another choice of orbitals often changes a share by 10 to 60% of itself, and typically moves a centre by 0.1 eV, or by 0.3 for an early metal's d and 0.7 for a metal's p."}, "notes": ["Our DFT code projects the states on free atoms' orbitals, made orthogonal by Löwdin's method, and our own script averages over energy, so counts and shares are approximate.", "A shell's centre is the mean energy of the middle 80% of its filled states, over all its element's atoms, and its marks are the means around their 10% and 90% points. Its count includes its share of the bonds, so a formally empty shell has one too.", "What a shell has below the lowest energy that is counted, as in the 2s bands of N, O and F, is left out, so its count can be short.", "Energies are from the valence-band top, and states are counted down to −12 eV. A shell may have gaps between its marks, so its centre is a mean and needn't be a level. Weight in a distant band can pull a mark far out, and the centre too.", "The shares of the highest filled and the lowest empty state are means over any states that are degenerate with them. Those within 0.3 eV can differ, since a flatter band nearby can outweigh that state.", "The rest of the states lies in shells that aren't named, such as most elements' outer s, or in no orbital, as between the atoms. Most metals' empty p shells aren't projected on, so their neighbours' counts and shares take in part of that weight.", "These states are calculated without spin–orbit coupling, which would split Pt 5d.", "The remaining notes are on the crystal's structure and ground state.", "In a crystal of molecules, the gap in r²SCAN+rVV10 was typically 35 to 45% narrower than by G₀W₀ in our tests."], "structure": {"cell": {"a": 7.868, "b": 8.378, "c": 11.394, "alpha": 88.72, "beta": 74.93, "gamma": 73.44}, "sites": [["N", "2i", 0.1535, 0.1471, 0.9168], ["N", "2i", 0.3482, 0.2829, 0.7506], ["H", "2i", -0.0089, 0.4633, 0.1293], ["H", "2i", 0.0208, 0.1014, 0.3672], ["H", "2i", 0.0997, 0.7005, 0.4543], ["H", "2i", 0.1142, 0.3966, 0.6328], ["H", "2i", 0.1427, 0.4607, 0.2201], ["H", "2i", 0.1699, 0.1457, 0.825], ["H", "2i", 0.1871, 0.5364, 0.0723], ["H", "2i", 0.194, 0.1756, 0.1365], ["H", "2i", 0.3559, -0.0005, 0.2721], ["H", "2i", 0.3467, 0.6221, 0.2326], ["H", "2i", 0.3916, 0.2443, 0.078], ["H", "2i", 0.3608, 0.4975, 0.3605], ["H", "2i", 0.4287, 0.9015, 0.6426], ["H", "2i", 0.4666, 0.5586, 0.7805], ["Pt", "1a", 0, 0, 0], ["C", "2i", 0.0473, 0.2538, 0.5066], ["C", "2i", 0.1152, 0.1423, 0.4052], ["C", "2i", 0.135, 0.4437, 0.1272], ["C", "2i", 0.1672, 0.3071, 0.5556], ["C", "2i", 0.2423, 0.234, 0.9531], ["C", "2i", 0.2473, 0.2652, 0.0793], ["C", "2i", 0.304, 0.0856, 0.3515], ["C", "2i", 0.3568, 0.2501, 0.5021], ["C", "2i", 0.4244, 0.14, 0.3987], ["C", "2i", 0.4395, 0.5449, 0.282], ["C", "2i", 0.4553, 0.3545, 0.6794], ["C", "2i", 0.4904, 0.3085, 0.5458], ["O", "2i", 0.3437, 0.3148, 0.8738], ["O", "2i", 0.3638, 0.6842, 0.5218], ["Cl", "2i", 0.1578, 0.8172, 0.83], ["Cl", "2i", 0.222, 0.862, 0.0981]], "relaxed_in": "r²SCAN+rVV10", "starting_structure": "a measured one from the Crystallography Open Database"}, "values": {"filled_shells": {"N 2p": {"electrons_per_atom": 3.6, "centre_eV": -4.8, "lower_mark_eV": -9.3, "upper_mark_eV": -1.4}, "H 1s": {"electrons_per_atom": 0.7, "centre_eV": -4.91, "lower_mark_eV": -9.7, "upper_mark_eV": -2.5}, "Pt 5d": {"electrons_per_atom": 7.9, "centre_eV": -3.51, "lower_mark_eV": -5.9, "upper_mark_eV": -0.4}, "C 2p": {"electrons_per_atom": 2.8, "centre_eV": -4.37, "lower_mark_eV": -8.8, "upper_mark_eV": -0.9}, "O 2p": {"electrons_per_atom": 4.3, "centre_eV": -4.12, "lower_mark_eV": -8.4, "upper_mark_eV": -0.4}, "Cl 3p": {"electrons_per_atom": 5.4, "centre_eV": -1.52, "lower_mark_eV": -4.4, "upper_mark_eV": -0.4}}, "shares_within_0.3_eV_of_the_valence_band_top_percent": {"C 2p": 51, "O 2p": 24, "Cl 3p": 16, "Pt 5d": 6, "N 2p": 1, "the rest": 2}, "shares_within_0.3_eV_of_the_conduction_band_bottom_percent": {"Cl 3p": 48, "Pt 5d": 32, "C 2p": 8, "N 2p": 3, "O 2p": 3, "H 1s": 1, "the rest": 5}, "shares_of_the_highest_filled_state_percent": {"C 2p": 76, "O 2p": 17, "Cl 3p": 4, "Pt 5d": 1, "the rest": 1}, "shares_of_the_lowest_empty_state_percent": {"Cl 3p": 53, "Pt 5d": 36, "C 2p": 3, "N 2p": 1, "O 2p": 1, "H 1s": 1, "the rest": 5}}, "ground_state": {"method": "r²SCAN+rVV10", "program": "our DFT code", "energy_above_hull_meV_per_atom": 295, "magnetic_order": "none"}, "run_times": {"this_property": ["Our DFT code, r²SCAN+rVV10 single point with density of states (65 atoms, 36 k-points, 280-point k-mesh for the density of states): 5.1 min on 16 vCPUs (Intel Xeon)."]}}